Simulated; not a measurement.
{"series": "The ions of Zr(SMe)X3, in the gas", "what_changes": "the ligand X", "about": "These values are gathered from the members' own records, and the series may have further members that aren't given here. A pair of members is compared in the methods that have both. The methods disagree on it if two put it in opposite orders, each by more than any stated margin, and it's otherwise too close to tell if one is within that margin. Signs are counted likewise. A percentage is null where the mean size is within the margin. Agreement between methods doesn't show that they're right.", "quantities": [{"quantity": "the vertical ionisation energy, in eV", "methods_and_checks": ["Single points in PySCF, in a triple-zeta basis with diffuse functions (quadruple zeta for CCSD(T)), on ωB97X-D3(BJ) structures, with a shared spin–orbit shift and, unless the value is vertical, zero-point energy. A member may never have been made. The check that follows covers only the members that are marked as within it. On 24 measured vertical ionisation energies of transition metals' compounds (d⁰ and d¹⁰ halides and oxides, metallocenes and two carbonyls), ωB97M-V is off by a mean of 0.22 eV (2.3%), which passes the limit of 5% that was set beforehand, as do its trends."], "members": [{"member": "ZrCl3(SMe) (X = Cl)", "ωB97M-V": 9.81, "PBE0-D3(BJ)": 9.68, "r²SCAN-D4": 9.59, "B2GP-PLYP-D3(BJ)": 9.78, "CCSD(T)": 9.89}, {"member": "Zr(NMe2)3(SMe) (X = NMe2, dimethylamido)", "ωB97M-V": 7.85, "PBE0-D3(BJ)": 7.38, "r²SCAN-D4": 7.1, "B2GP-PLYP-D3(BJ)": 7.81}, {"member": "Zr(OMe)3(SMe) (X = OMe, methoxo)", "ωB97M-V": 8.4, "PBE0-D3(BJ)": 8.23, "r²SCAN-D4": 8.06, "B2GP-PLYP-D3(BJ)": 8.31}], "agreement": {"margin": 0.05, "all methods": {"on_each_member's_sign": {"agree": 3, "disagree": 0}, "on_each_pair's_order": {"agree": 3, "disagree": 0}}, "PBE0-D3(BJ) against ωB97M-V": {"on_each_member's_sign": {"agree": 3, "disagree": 0}, "on_each_pair's_order": {"agree": 3, "disagree": 0}, "mean_difference": -0.257, "mean_absolute_difference_as_percent_of_the_mean_size": 3.0, "mean_absolute_difference_in_changes_between_members_as_percent_of_their_mean_size": 17.3}, "r²SCAN-D4 against ωB97M-V": {"on_each_member's_sign": {"agree": 3, "disagree": 0}, "on_each_pair's_order": {"agree": 3, "disagree": 0}, "mean_difference": -0.437, "mean_absolute_difference_as_percent_of_the_mean_size": 5.0, "mean_absolute_difference_in_changes_between_members_as_percent_of_their_mean_size": 27.0}, "B2GP-PLYP-D3(BJ) against ωB97M-V": {"on_each_member's_sign": {"agree": 3, "disagree": 0}, "on_each_pair's_order": {"agree": 3, "disagree": 0}, "mean_difference": -0.0533, "mean_absolute_difference_as_percent_of_the_mean_size": 0.6, "mean_absolute_difference_in_changes_between_members_as_percent_of_their_mean_size": 3.1}}}, {"quantity": "the adiabatic ionisation energy, in eV", "methods_and_checks": ["Single points in PySCF, in a triple-zeta basis with diffuse functions (quadruple zeta for CCSD(T)), on ωB97X-D3(BJ) structures, with a shared spin–orbit shift and, unless the value is vertical, zero-point energy. A member may never have been made. Each ion has the lowest form that any start reached. Other isomers weren't searched for, and may lie lower. The check that follows covers only the members that are marked as within it. On 23 measured adiabatic ionisation energies of transition metals' compounds (small oxides, carbonyls, Cp compounds and three monofluorides), ωB97M-V is off by a mean of 0.22 eV (2.9%), which passes the limit of 5% that was set beforehand, as do its trends."], "members": [{"member": "ZrCl3(SMe) (X = Cl)", "ωB97M-V": 9.21, "PBE0-D3(BJ)": 9.1, "r²SCAN-D4": 9.09, "B2GP-PLYP-D3(BJ)": 9.19, "CCSD(T)": 9.28}, {"member": "Zr(NMe2)3(SMe) (X = NMe2, dimethylamido)", "ωB97M-V": 7.13, "PBE0-D3(BJ)": 6.93, "r²SCAN-D4": 6.79, "B2GP-PLYP-D3(BJ)": 7.08}, {"member": "Zr(OMe)3(SMe) (X = OMe, methoxo)", "ωB97M-V": 7.9, "PBE0-D3(BJ)": 7.8, "r²SCAN-D4": 7.75, "B2GP-PLYP-D3(BJ)": 7.82}], "agreement": {"margin": 0.05, "all methods": {"on_each_member's_sign": {"agree": 3, "disagree": 0}, "on_each_pair's_order": {"agree": 3, "disagree": 0}}, "PBE0-D3(BJ) against ωB97M-V": {"on_each_member's_sign": {"agree": 3, "disagree": 0}, "on_each_pair's_order": {"agree": 3, "disagree": 0}, "mean_difference": -0.137, "mean_absolute_difference_as_percent_of_the_mean_size": 1.7, "mean_absolute_difference_in_changes_between_members_as_percent_of_their_mean_size": 4.8}, "r²SCAN-D4 against ωB97M-V": {"on_each_member's_sign": {"agree": 3, "disagree": 0}, "on_each_pair's_order": {"agree": 3, "disagree": 0}, "mean_difference": -0.203, "mean_absolute_difference_as_percent_of_the_mean_size": 2.5, "mean_absolute_difference_in_changes_between_members_as_percent_of_their_mean_size": 10.6}, "B2GP-PLYP-D3(BJ) against ωB97M-V": {"on_each_member's_sign": {"agree": 3, "disagree": 0}, "on_each_pair's_order": {"agree": 3, "disagree": 0}, "mean_difference": -0.05, "mean_absolute_difference_as_percent_of_the_mean_size": 0.6, "mean_absolute_difference_in_changes_between_members_as_percent_of_their_mean_size": 2.9}}}, {"quantity": "the adiabatic electron affinity, in eV", "methods_and_checks": ["Single points in PySCF, in a triple-zeta basis with diffuse functions (quadruple zeta for CCSD(T)), on ωB97X-D3(BJ) structures, with a shared spin–orbit shift and, unless the value is vertical, zero-point energy. A member may never have been made. Each ion has the lowest form that any start reached. Other isomers weren't searched for, and may lie lower. The check that follows covers only the members that are marked as within it. On 36 measured adiabatic electron affinities of transition metals' compounds (mostly oxides and carbonyls, with only two halides), ωB97M-V is off by a mean of 0.20 eV (9.8%), which passes the limit of 12% that was set beforehand, as do its trends."], "members": [{"member": "ZrCl3(SMe) (X = Cl)", "ωB97M-V": 1.58, "PBE0-D3(BJ)": 1.49, "r²SCAN-D4": 1.43, "B2GP-PLYP-D3(BJ)": 1.4, "CCSD(T)": 1.47}, {"member": "Zr(NMe2)3(SMe) (X = NMe2, dimethylamido)", "ωB97M-V": 0.03, "PBE0-D3(BJ)": 0.03, "r²SCAN-D4": 0.03, "B2GP-PLYP-D3(BJ)": -0.15}, {"member": "Zr(OMe)3(SMe) (X = OMe, methoxo)", "note": "In ωB97M-V the anion lies above the neutral and a free electron, so it's at best metastable.", "ωB97M-V": -0.1, "PBE0-D3(BJ)": -0.09, "r²SCAN-D4": -0.01, "B2GP-PLYP-D3(BJ)": -0.2}], "agreement": {"margin": 0.05, "all methods": {"on_each_member's_sign": {"agree": 1, "disagree": 0, "too_close_to_tell": 2}, "on_each_pair's_order": {"agree": 2, "disagree": 0, "too_close_to_tell": 1}}, "PBE0-D3(BJ) against ωB97M-V": {"on_each_member's_sign": {"agree": 2, "disagree": 0, "too_close_to_tell": 1}, "on_each_pair's_order": {"agree": 3, "disagree": 0}, "mean_difference": -0.0267, "mean_absolute_difference_as_percent_of_the_mean_size": 5.8, "mean_absolute_difference_in_changes_between_members_as_percent_of_their_mean_size": 6.0}, "r²SCAN-D4 against ωB97M-V": {"on_each_member's_sign": {"agree": 1, "disagree": 0, "too_close_to_tell": 2}, "on_each_pair's_order": {"agree": 2, "disagree": 0, "too_close_to_tell": 1}, "mean_difference": -0.02, "mean_absolute_difference_as_percent_of_the_mean_size": 14.0, "mean_absolute_difference_in_changes_between_members_as_percent_of_their_mean_size": 14.3}, "B2GP-PLYP-D3(BJ) against ωB97M-V": {"on_each_member's_sign": {"agree": 2, "disagree": 0, "too_close_to_tell": 1}, "on_each_pair's_order": {"agree": 2, "disagree": 0, "too_close_to_tell": 1}, "mean_difference": -0.153, "mean_absolute_difference_as_percent_of_the_mean_size": 26.9, "mean_absolute_difference_in_changes_between_members_as_percent_of_their_mean_size": 4.8}}}, {"quantity": "the peak of the total cross section for ionisation by electrons, in Å²", "methods_and_checks": ["The binary-encounter-Bethe (BEB) model, on PySCF's Hartree–Fock orbitals with its threshold moved to DFT's ionisation energy, or on G₀W₀'s levels from ωB97X-D3(BJ). Both have core potentials beyond Ne. On 1 measured peak cross section of a transition metal's compound, BEB on Hartree–Fock's levels is off by 0.30 Å² (2.0%), but that is too few to judge."], "members": [{"member": "ZrCl3(SMe) (X = Cl)", "BEB on Hartree–Fock's levels": 18.6, "BEB on G₀W₀'s levels": 21.2}, {"member": "Zr(NMe2)3(SMe) (X = NMe2, dimethylamido)", "BEB on Hartree–Fock's levels": 33.9, "BEB on G₀W₀'s levels": 39.4}, {"member": "Zr(OMe)3(SMe) (X = OMe, methoxo)", "BEB on Hartree–Fock's levels": 23.2, "BEB on G₀W₀'s levels": 27.0}], "agreement": {"BEB on G₀W₀'s levels against BEB on Hartree–Fock's levels": {"on_each_member's_sign": {"agree": 3, "disagree": 0}, "on_each_pair's_order": {"agree": 3, "disagree": 0}, "mean_difference": 3.97, "mean_absolute_difference_as_percent_of_the_mean_size": 15.7, "mean_absolute_difference_in_changes_between_members_as_percent_of_their_mean_size": 19.0}}}, {"quantity": "the mean static electronic polarisability, in Å³", "methods_and_checks": ["ωB97M-V without its VV10 term, in PySCF, with all electrons in x2c-TZVPPall and diffuse functions. The polarisability is the electronic part alone, from the dipole in small static fields. The check that follows covers only the members that are marked as within it. On 16 measured polarisabilities (of hydrides, halides, three metallocenes and OsO4), ωB97M-V is off by a mean of 0.31 Å³ (3.6%), which passes the limit of 6% that was set beforehand, as do its trends."], "members": [{"member": "ZrCl3(SMe) (X = Cl)", "ωB97M-V": 17.3}, {"member": "Zr(NMe2)3(SMe) (X = NMe2, dimethylamido)", "ωB97M-V": 27.6}, {"member": "Zr(OMe)3(SMe) (X = OMe, methoxo)", "ωB97M-V": 19.5}]}]}